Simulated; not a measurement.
{"material": "amorphous Si₈₈H₁₂ at 2.258 g/cm³", "nominal_atomic_percent": {"H": 12.0, "Si": 88.0}, "how_its_cells_were_made": "Learned potentials (NEPs) cooled 6 melts of about 109 atoms (starting temperature 2000 to 2400 K) at 4.6 to 21 K/ps, at the stated density. Of several coolings of each, the amorphous one of lowest energy was annealed by the learned potential PET-MAD. The amorphous ones were 6 from NEP89. VASP, in r²SCAN+rVV10 without spin, then relaxed each glass's atoms at 0 K. Springs hindered gas molecules from forming while it was hot. The density is an input. So fast a quench leaves far more dangling bonds than a real film has, and the composition may really crystallise or unmix.", "cells": 6, "density": {"method": "It's an input.", "g_per_cm3": 2.26}, "pressure": {"method": "The static pressure at that density, in r²SCAN+rVV10 by our DFT code.", "known_error": "It was within 1.5 GPa of VASP's in 19 films. It depends on the quench, and isn't a prediction of a deposited film's stress.", "gpa": 1.9}, "thermal_conductivity": {"method": "Calculated by the harmonic theory of Allen and Feldman, in r²SCAN+rVV10 without spin, by our plane-wave PAW DFT code. That relaxed each cell's atoms again at its volume, to 0.003 eV/Å, and found its force constants by perturbation theory, at 500 eV and the k-point (¼, ¼, ¼). They were interpolated to 4×4×4 wavevectors, with the long-ranged forces of the Born charges. Those forces are left out in cells 1, 2, 3, 4 and 6, where the filled and empty levels at that k-point, which may be a defect's, lie within 0.5 eV, and the levels there are smeared by 0.05 eV. A mode's diffusivity sums its couplings to the others by the heat flux, and we gave that sum's delta function a Gaussian's standard deviation of 1.1 to 1.2 meV, which is four spacings of the lower half of the modes. The modes have Bose–Einstein statistics, and the structure is frozen at every temperature. Anharmonicity, the long free paths of sound waves, any electrons' heat and a film's interfaces are left out.", "known_error": "It failed its check, and can read far too low. For 17 films of silicon nitride, silicon and carbon at room temperature, it gave a median 0.7 of the measured value, and 0.4 to 1.0 for eight in ten. It told them apart no better than one constant does. Hydrogenated silicon came out at a third of the measured value, and a bulk diamond-like carbon at under a tenth. Three carbon films read 0.8 to 1.5 at room temperature, and 0.4 to 0.9 at 100 K.", "numerical_tests": "In tests on ten networks' cells, more k-points moved the value at 300 K by 1% or less, and the Born charges' forces by up to 3%. Twice the atoms raised silicon's by 11%. VASP's force constants, with our own sum, agreed within about 1% in one cell.", "cautions": ["Some of these results are doubtful; see the notes after them."], "at_300_k_w_per_m_k": 0.684, "its_standard_error_over_the_cells": 0.01, "by_cell_at_300_k_w_per_m_k": {"1": 0.693, "2": 0.632, "3": 0.686, "4": 0.727, "5": 0.698, "6": 0.667}, "thermal_diffusivity_at_300_k_mm2_per_s": 0.4, "by_temperature_w_per_m_k": {"100 K": 0.415, "150 K": 0.541, "200 K": 0.613, "250 K": 0.657, "300 K": 0.684, "400 K": 0.714, "500 K": 0.73, "600 K": 0.738}, "notes_on_the_results": {"cautions": ["In cell 5, halving or doubling the Gaussian changes the value at 300 K by 10%.", "In every cell, halving or doubling the Gaussian changes the value at 100 K by 12 to 16%."]}}, "minimum_thermal_conductivity": {"method": "Cahill and Pohl's formula, for comparison, with the speeds of sound from Voigt's averages of VASP's r²SCAN+rVV10 elastic constants. For those a learned potential proposed how the ions follow a strain.", "known_error": "For 17 films, the value at 300 K was a median 0.75 of the measured one, and 0.55 to 1.5 for eight in ten. It told them apart no better than one constant does.", "longitudinal_and_transverse_speeds_km_per_s": [7.53, 4.28], "at_300_k_w_per_m_k": 1.1, "at_high_temperature_w_per_m_k": 1.3}, "thermodynamics": {"method": "Our harmonic sums over the same r²SCAN+rVV10 modes of our DFT code, at constant volume.", "known_error": "They weren't checked against measurements. They leave out anharmonicity, expansion, the glass transition and the configurational entropy.", "heat_capacity_j_per_g_k": {"100 K": 0.302, "150 K": 0.47, "200 K": 0.6, "250 K": 0.693, "300 K": 0.757, "400 K": 0.836, "500 K": 0.88, "600 K": 0.908}, "vibrational_entropy_at_300_k_j_per_k_and_mole_of_atoms": 19.0, "zero_point_energy_mev_per_atom": 76.5}, "vibrations": {"method": "Our sums over the same harmonic r²SCAN+rVV10 modes and Allen–Feldman diffusivities of our DFT code, with the cells pooled. A participation ratio is 1 where all atoms share a mode's energy equally.", "known_error": "They weren't checked against measurements. In four cells of various glasses, VASP's wavenumbers agreed within about 5 cm⁻¹ (root mean square). So small a cell describes the lowest band poorly, and overstates a localised mode's participation ratio.", "columns": ["per cent of the modes", "their mean diffusivity in mm²/s", "per cent of the conductivity at 300 K", "their mean participation ratio at Γ", "per cent of the infrared intensity at Γ, by the Born charges of cell 5"], "by_wavenumber_per_cm": {"0 to 100": [4.7, 1.301, 20.0, 0.44, 0.3], "100 to 200": [26.1, 0.524, 43.5, 0.51, 3.2], "200 to 300": [9.4, 0.592, 16.3, 0.41, 1.8], "300 to 400": [14.6, 0.323, 12.4, 0.42, 2.2], "400 to 500": [24.8, 0.121, 6.9, 0.34, 5.6], "500 to 600": [11.3, 0.037, 0.8, 0.13, 12.1], "600 to 700": [3.9, 0.011, 0.1, 0.03, 43.9], "700 to 800": [0.9, 0.002, 0.0, 0.02, 10.1], "800 to 900": [0.4, 0.003, 0.0, 0.03, 0.0], "900 to 1000": [0.1, 0.0, 0.0, 0.02, 0.0], "1900 to 2000": [0.1, 0.0, 0.0, 0.01, 0.0], "2000 to 2100": [0.9, 0.0, 0.0, 0.01, 6.8], "2100 to 2200": [2.7, 0.004, 0.0, 0.02, 14.1], "2200 to 2300": [0.4, 0.002, 0.0, 0.01, 0.0]}}, "run_times": ["r²SCAN+rVV10 relaxation, perturbation theory and Allen–Feldman sums in our DFT code, 5 runs (105 to 112 atoms): 1,378 to 2,017 s each on 16 vCPUs (AMD EPYC).", "r²SCAN+rVV10 relaxation, perturbation theory with a field and Allen–Feldman sums in our DFT code (112 atoms): 1,980 s on 16 vCPUs (AMD EPYC)."]}